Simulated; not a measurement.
{"formula": "V4FeIr5", "space_group": "P4/mmm", "property": "magnetic ground state among collinear orders", "method": {"name": "r²SCAN", "program": "dft", "known_error": "On metals of V to Ni other than oxides and halides in our tests, it told rightly whether a magnet has a net moment or is an antiferromagnet in 82 of 96, made strong magnets' net moments 14% too large on average, and gave moments to 13 of 22 that have no magnetic order. Its competing phases and elements may have used any of our builds. Put on one zero, their energies agreed within 0.13 meV per atom in nine of ten, but about one magnetic run in fifty ended in another state."}, "notes": ["The moments are spins alone, and a site's is that within a sphere whose radius is about 0.4 of its atom's shortest bond.", "A label such as V1 counts that element's sites, in the structure's order.", "The values with spin–orbit coupling rest on a further run, with no atom moved and the spins started along c. All the others leave it out.", "r²SCAN puts the magnetic metals Cr, Fe and Co too low in energy beside many of their compounds, so one that has been made can seem unstable, most of all where that element is among its competing phases.", "Plain r²SCAN's moments in the antiferromagnetic metals that we tested were about right where the measured ones are large, but 1 to 2 μB too high where those are about 2 μB or less. Plain r²SCAN also gives moments, small or large, to many metals that have no magnetic order."], "caution": "Some of these results are doubtful; see the notes after them.", "values": {"magnetic_order": "antiferromagnetic", "kind_of_order_is_decided_in_this_method": true, "net_moment_μB_per_formula_unit": 0.0, "site_moments_μB": {"V1": [0.82, -0.82], "V2": [0.8, -0.8], "Fe": [3.25, -3.25], "Ir2": [0.11, -0.11]}, "with_spin_orbit": {"sizes_of_spin_moments_μB": {"V": 0.81, "Fe": 3.24}}, "without_it_on_the_same_k_points": {"sizes_of_spin_moments_μB": {"V": 0.82, "Fe": 3.25}}, "list_of_orders": [{"order": "the ground state's order (spins opposed in half of the Fe–Fe pairs at 2.77 Å and all at 17.84 Å)", "energy_meV_per_magnetic_atom": -5.9}, {"order": "spins opposed in half of the Fe–Fe pairs at 2.77 Å and none at 17.84 Å", "energy_meV_per_magnetic_atom": -5.2}, {"order": "spins opposed in half of the Fe–Fe pairs at 2.77 Å and half at 17.84 Å", "energy_meV_per_magnetic_atom": -4.8}, {"order": "spins opposed in 1/4 of the Fe–Fe pairs at 2.77 Å and all at 17.84 Å", "energy_meV_per_magnetic_atom": -2.5}, {"order": "parallel spins", "energy_meV_per_magnetic_atom": 0}, {"order": "spins opposed in all of the Fe–Fe pairs at 2.77 Å and none at 17.84 Å", "energy_meV_per_magnetic_atom": 2.6}]}, "structure": {"cell": {"a": 2.764, "c": 17.91}, "sites": [["V", "2g", 0, 0, 0.1972], ["V", "2g", 0, 0, 0.3992], ["Fe", "1a", 0, 0, 0], ["Ir", "1d", 0.5, 0.5, 0.5], ["Ir", "2h", 0.5, 0.5, 0.0982], ["Ir", "2h", 0.5, 0.5, 0.2985]], "relaxed_in": "r²SCAN", "starting_structure": "a calculated one from the Alexandria database"}, "ground_state": {"method": "r²SCAN", "program": "dft", "energy_above_hull_meV_per_atom": 58}, "notes_on_the_results": {"notes": ["By their coarse meshes of k-points, the list's energies can be several meV off.", "Spins are opposed in half of the Fe–Fe pairs at 2.76 Å and in half of the V1–V1 pairs at 2.76 Å.", "This is the lowest state found from 12 collinear starts. The list's distances and energies, per V or Fe atom, are from rougher runs with fewer k-points, on the structure relaxed from parallel spins. With the two compared states relaxed and with the full k-points, this state lies 13.2 meV per V or Fe atom below parallel spins. The list leaves out further states, from +0.1 up.", "In its magnetic order, a distortion shifts atoms by up to 0.03 Å, which is averaged out in the structure that is given."]}}